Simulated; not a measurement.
{"formula": "Li2PbGeCl6", "space_group": "R3", "property": "effective masses", "method": {"name": "r²SCAN+rVV10 without spin–orbit coupling or phonons, as the bare bands' conductivity masses, averaged over each edge's carriers at 300 K", "program": "The DFT code and BoltzTraP2 26.3.1"}, "notes": ["A carrier's mass is the harmonic mean over directions.", "The distance to the next band is the least at one k-point, among the states within 0.1 eV of the edge.", "Spin–orbit coupling on its heavy atoms can change the masses markedly.", "Coordinates of k are in the reciprocal axes of the conventional cell.", "The remaining notes are on the crystal's structure and ground state.", "Without spin–orbit coupling, the gap in r²SCAN+rVV10 of a halide of Tl or Pb is typically about 10% too narrow.", "With spin–orbit coupling a gap in r²SCAN+rVV10 is usually too narrow, so it needn't be nearer the real one than the gap without."], "caution": "Some of these results are doubtful; see the notes after them.", "values": {"electron_mass_mₑ": 1.4, "electron_masses_by_direction_mₑ": {"in the ab plane": 1.4, "along c": 1.3}, "electron_density_of_states_mass_mₑ": 5.5, "effective_density_of_conduction_states_at_300_K_per_cm3": 3.2e+20, "conduction_bottom_at": "zone-boundary point k = (0, 0.5, 1)", "distance_to_the_next_conduction_band_eV": 0.25, "hole_mass_mₑ": 7.0, "hole_masses_by_direction_mₑ": {"in the ab plane": 6.2, "along c": 9.4}, "hole_density_of_states_mass_mₑ": 8.9, "effective_density_of_valence_states_at_300_K_per_cm3": 6.6e+20, "valence_top_at": "Γ", "distance_to_the_next_valence_band_eV": 0.41}, "structure": {"cell": {"a": 6.799, "c": 17.704}, "sites": [["Li", "3a", 0, 0, 0], ["Li", "3a", 0, 0, 0.4803], ["Pb", "3a", 0, 0, 0.1933], ["Ge", "3a", 0, 0, 0.6744], ["Cl", "9b", 0.0102, 0.3996, 0.7535], ["Cl", "9b", 0.016, 0.5896, 0.256]], "relaxed_in": "r²SCAN+rVV10", "starting_structure": "a calculated one from the Alexandria database"}, "ground_state": {"method": "r²SCAN+rVV10", "program": "dft", "energy_above_hull_meV_per_atom": 42, "magnetic_order": "none"}, "notes_on_the_results": {"on_the_method": {"known_error": "We have no test on bands as narrow as its holes', whose masses depend strongly on the functional, and whose real carriers often hop as small polarons."}}, "run_times": {"this_property": ["r²SCAN+rVV10 single point with band energies, 2 runs (10 atoms, 50 k-points): 20 s (bands at 27 k-points) and 24 s (bands at 40 k-points) on 4 vCPUs (Intel Xeon).", "r²SCAN+rVV10 single point with band energies, 4 runs (10 atoms, 50 k-points): from 16 s (bands at 291 k-points) to 25 s (bands at 320 k-points) on 16 vCPUs (Intel Xeon), summing to 88 s.", "BoltzTraP2, band interpolation and Boltzmann transport (10 atoms, 3 bands, 586 irreducible k-points): 31 s on 4 vCPUs (AMD EPYC).", "Together these used 28 vCPU-minutes."]}}